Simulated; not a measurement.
{"formula": "C10H13N5O4", "space_group": "P2_1", "property": "electric field gradients and quadrupole couplings", "method": {"name": "r²SCAN+rVV10", "program": "dft", "known_error": "In our tests on 74 crystals, 83 quadrupole couplings of various elements lay typically 10% from the measured ones, and within 25% four times in five, though small ones can be far off."}, "notes": ["The gradients are for atoms at rest. Vzz is the tensor's principal value of largest size. A coupling is the size of eQVzz/h, for the isotope's tabulated quadrupole moment Q (Stone, IAEA, INDC(NDS)-0833, 2021). A site's number counts its element's sites in the structure's order.", "Our tests had no ²H, and no ¹⁴N in a molecule. Where water or a CH₃, NH₃ or NH₄ group turns, a measured coupling is an average, and can be far smaller.", "The remaining notes are on the crystal's structure and ground state.", "In a crystal of molecules, the gap in r²SCAN+rVV10 was typically 35 to 45% narrower than by G₀W₀ in our tests."], "caution": "Some of these results are doubtful; see the notes after them.", "structure": {"cell": {"a": 4.713, "b": 10.152, "c": 11.579, "beta": 101.13}, "sites": [["C", "2a", 0.0097, 0, 0.4153], ["C", "2a", 0.0142, 0.9857, 0.1116], ["C", "2a", 0.0555, 0.1469, 0.3982], ["C", "2a", 0.117, 0.8059, 0.2161], ["C", "2a", 0.1937, 0.4647, 0.7003], ["C", "2a", 0.2303, 0.8065, 0.7507], ["C", "2a", 0.2398, 0.6914, 0.6693], ["C", "2a", 0.2502, 0.8061, 0.1184], ["C", "2a", 0.2899, 0.6105, 0.2748], ["C", "2a", 0.415, 0.6936, 0.1034], ["H", "2a", 0.0413, 0.1972, 0.5633], ["H", "2a", 0.082, 0.5806, 0.9127], ["H", "2a", 0.0831, 0.7843, 0.8112], ["H", "2a", 0.1625, 0.3879, 0.4845], ["H", "2a", 0.2119, 0.9437, 0.4284], ["H", "2a", 0.1427, 0.8924, 0.6982], ["H", "2a", 0.2144, 0.1588, 0.3416], ["H", "2a", 0.3378, 0.3838, 0.6873], ["H", "2a", 0.3121, 0.5294, 0.3364], ["H", "2a", 0.3803, 0.714, 0.6066], ["H", "2a", 0.3566, 0.0852, 0.9923], ["H", "2a", 0.4535, 0.2424, 0.0515], ["H", "2a", 0.4728, 0.4301, 0.1732], ["O", "2a", 0.1574, 0.2173, 0.5028], ["O", "2a", 0.1369, 0.4836, 0.4908], ["O", "2a", 0.3559, 0.5779, 0.7387], ["O", "2a", 0.4863, 0.3332, 0.1865], ["N", "2a", 0.0326, 0.4219, 0.7897], ["N", "2a", 0.1317, 0.712, 0.2986], ["N", "2a", 0.1826, 0.9199, 0.0539], ["N", "2a", 0.424, 0.5964, 0.1843], ["N", "2a", 0.4417, 0.1761, 0.9838]], "relaxed_in": "r²SCAN+rVV10", "starting_structure": "a measured one from the Crystallography Open Database"}, "values": {"sites": {"C1": {"Vzz_1e21_V_per_m2": 2.94, "asymmetry": 0.36}, "C2": {"Vzz_1e21_V_per_m2": -2.62, "asymmetry": 0.03}, "C3": {"Vzz_1e21_V_per_m2": 3.41, "asymmetry": 0.4}, "C4": {"Vzz_1e21_V_per_m2": -2.13, "asymmetry": 0.12}, "C5": {"Vzz_1e21_V_per_m2": -3.47, "asymmetry": 0.85}, "C6": {"Vzz_1e21_V_per_m2": 3.34, "asymmetry": 0.27}, "C7": {"Vzz_1e21_V_per_m2": 4.33, "asymmetry": 0.06}, "C8": {"Vzz_1e21_V_per_m2": -1.16, "asymmetry": 0.57}, "C9": {"Vzz_1e21_V_per_m2": 3.09, "asymmetry": 0.89}, "C10": {"Vzz_1e21_V_per_m2": 2.8, "asymmetry": 0.46}, "H1": {"Vzz_1e21_V_per_m2": 3.1, "asymmetry": 0.16, "isotope": "2H", "quadrupole_coupling_size_MHz": 0.214, "highest_NQR_line_MHz": 0.169}, "H2": {"Vzz_1e21_V_per_m2": 2.89, "asymmetry": 0.09, "isotope": "2H", "quadrupole_coupling_size_MHz": 0.2, "highest_NQR_line_MHz": 0.154}, "H3": {"Vzz_1e21_V_per_m2": 2.58, "asymmetry": 0.07, "isotope": "2H", "quadrupole_coupling_size_MHz": 0.178, "highest_NQR_line_MHz": 0.136}, "H4": {"Vzz_1e21_V_per_m2": 3.21, "asymmetry": 0.17, "isotope": "2H", "quadrupole_coupling_size_MHz": 0.222, "highest_NQR_line_MHz": 0.176}, "H5": {"Vzz_1e21_V_per_m2": 2.61, "asymmetry": 0.07, "isotope": "2H", "quadrupole_coupling_size_MHz": 0.18, "highest_NQR_line_MHz": 0.138}, "H6": {"Vzz_1e21_V_per_m2": 2.58, "asymmetry": 0.07, "isotope": "2H", "quadrupole_coupling_size_MHz": 0.178, "highest_NQR_line_MHz": 0.137}, "H7": {"Vzz_1e21_V_per_m2": 2.6, "asymmetry": 0.08, "isotope": "2H", "quadrupole_coupling_size_MHz": 0.179, "highest_NQR_line_MHz": 0.138}, "H8": {"Vzz_1e21_V_per_m2": 2.57, "asymmetry": 0.04, "isotope": "2H", "quadrupole_coupling_size_MHz": 0.178, "highest_NQR_line_MHz": 0.135}, "H9": {"Vzz_1e21_V_per_m2": 2.82, "asymmetry": 0.07, "isotope": "2H", "quadrupole_coupling_size_MHz": 0.195, "highest_NQR_line_MHz": 0.149}, "H10": {"Vzz_1e21_V_per_m2": 2.57, "asymmetry": 0.07, "isotope": "2H", "quadrupole_coupling_size_MHz": 0.178, "highest_NQR_line_MHz": 0.137}, "H11": {"Vzz_1e21_V_per_m2": 3.2, "asymmetry": 0.17, "isotope": "2H", "quadrupole_coupling_size_MHz": 0.221, "highest_NQR_line_MHz": 0.175}, "H12": {"Vzz_1e21_V_per_m2": 2.83, "asymmetry": 0.17, "isotope": "2H", "quadrupole_coupling_size_MHz": 0.195, "highest_NQR_line_MHz": 0.155}, "H13": {"Vzz_1e21_V_per_m2": 2.74, "asymmetry": 0.16, "isotope": "2H", "quadrupole_coupling_size_MHz": 0.189, "highest_NQR_line_MHz": 0.15}, "O1": {"Vzz_1e21_V_per_m2": 15.9, "asymmetry": 0.97, "isotope": "17O", "quadrupole_coupling_size_MHz": 9.86, "highest_NQR_line_MHz": 2.62}, "O2": {"Vzz_1e21_V_per_m2": -16.3, "asymmetry": 0.97, "isotope": "17O", "quadrupole_coupling_size_MHz": 10.1, "highest_NQR_line_MHz": 2.68}, "O3": {"Vzz_1e21_V_per_m2": 18.5, "asymmetry": 0.94, "isotope": "17O", "quadrupole_coupling_size_MHz": 11.4, "highest_NQR_line_MHz": 3.05}, "O4": {"Vzz_1e21_V_per_m2": 15.6, "asymmetry": 0.93, "isotope": "17O", "quadrupole_coupling_size_MHz": 9.67, "highest_NQR_line_MHz": 2.59}, "N1": {"Vzz_1e21_V_per_m2": -5.79, "asymmetry": 0.09, "Vzz_axis": "at 88° to its shortest bond (to C)", "isotope": "14N", "quadrupole_coupling_size_MHz": 2.86, "highest_NQR_line_MHz": 2.21}, "N2": {"Vzz_1e21_V_per_m2": -6.45, "asymmetry": 0.38, "Vzz_axis": "at 53° to its shortest bond (to C)", "isotope": "14N", "quadrupole_coupling_size_MHz": 3.19, "highest_NQR_line_MHz": 2.7}, "N3": {"Vzz_1e21_V_per_m2": -7.33, "asymmetry": 0.23, "Vzz_axis": "at 50° to its shortest bond (to C)", "isotope": "14N", "quadrupole_coupling_size_MHz": 3.62, "highest_NQR_line_MHz": 2.93}, "N4": {"Vzz_1e21_V_per_m2": -6.88, "asymmetry": 0.4, "Vzz_axis": "at 58° to its shortest bond (to C)", "isotope": "14N", "quadrupole_coupling_size_MHz": 3.4, "highest_NQR_line_MHz": 2.89}, "N5": {"Vzz_1e21_V_per_m2": -6.39, "asymmetry": 0.45, "Vzz_axis": "at 86° to the line to its nearest atom, an H", "isotope": "14N", "quadrupole_coupling_size_MHz": 3.16, "highest_NQR_line_MHz": 2.73}}}, "ground_state": {"method": "r²SCAN+rVV10", "program": "dft", "energy_above_hull_meV_per_atom": 220, "magnetic_order": "none"}, "notes_on_the_results": {"notes": ["By Löwdin's projections, N2's p orbital along the axis of Vzz holds 1.55 electrons, and the two across it 1.21 each on average; N3's p orbital along the axis of Vzz holds 1.56 electrons, and the two across it 1.18 each on average; N4's p orbital along the axis of Vzz holds 1.55 electrons, and the two across it 1.21 each on average. These counts move charge from anions to cations, so they compare only between sites with like neighbours, and to about 0.03 electron. In our tests such counts followed large changes of a gradient, but not always those of about 10%.", "Where the asymmetry is near 1, Vzz's sign and axis say little.", "The remaining notes are on the crystal's structure and ground state.", "Its volume ends 6% smaller than in the measured structure from which it began. The calculation leaves out thermal and zero-point expansion."]}, "run_times": {"this_property": ["r²SCAN+rVV10 single point with electric field gradients (64 atoms, 84 k-points): 38 s on 16 vCPUs (Intel Xeon).", "r²SCAN+rVV10 single point (64 atoms, 84 k-points): 65 s on 16 vCPUs (Intel Xeon).", "Together these used 27 vCPU-minutes."]}}